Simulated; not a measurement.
{"formula": "C12H15ClFN", "space_group": "P2_1", "property": "Bader charges", "method": {"name": "r²SCAN+rVV10, with Bader's analysis of an all-electron density by linearised augmented plane waves (LAPW), on the structure that was relaxed by PAW", "program": "dft", "known_error": "We give no figure for the error by LAPW, which is used since the crystal has a C–C bond under 1.3 Å. How the electrons of a short C–C bond, triple or double, are divided between its two carbons is sensitive to the method and the basis, so those carbons' own charges are less sure than an element's mean."}, "notes": ["Sites are numbered by element in the order of the structure's list, and are given only where an element's atoms differ by 0.05 e or more.", "A Bader charge is not an oxidation state: in a salt it's usually smaller, and in an alloy it also counts how the atoms share the space.", "Our own script averages the atoms' charges, and gives any maximum of the density on a bond between two like atoms of a non-metal or metalloid to those atoms.", "The remaining notes are on the crystal's structure and ground state.", "In a crystal of molecules, the gap in r²SCAN+rVV10 was typically 35 to 45% narrower than by G₀W₀ in our tests."], "caution": "The crystal's structure or ground state is in some doubt; see the notes after the results.", "structure": {"cell": {"a": 7.201, "b": 7.149, "c": 11.795, "beta": 106.41}, "sites": [["C", "2a", -0.0078, 0, 0.3156], ["C", "2a", 0.0967, 0.5904, 0.805], ["C", "2a", 0.1079, 0.5277, 0.4972], ["C", "2a", 0.1526, 0.4731, 0.6153], ["C", "2a", 0.1622, 0.7905, 0.7988], ["C", "2a", 0.2376, 0.4993, 0.431], ["C", "2a", 0.2258, 0.1866, 0.1619], ["C", "2a", 0.3317, 0.3887, 0.6664], ["C", "2a", 0.3338, 0.1727, 0.0757], ["C", "2a", 0.4136, 0.4161, 0.4851], ["C", "2a", 0.4638, 0.3602, 0.6021], ["C", "2a", 0.4229, 0.1629, 0.0036], ["H", "2a", 0.0309, 0.0932, 0.544], ["H", "2a", -0.0311, 0.1156, 0.0349], ["H", "2a", 0.0456, 0.8779, 0.7462], ["H", "2a", 0.0529, 0.8641, 0.3016], ["H", "2a", 0.0825, 0.9357, 0.1179], ["H", "2a", 0.1119, 0.0857, 0.3678], ["H", "2a", 0.2196, 0.5065, 0.8551], ["H", "2a", 0.2168, 0.8513, 0.8868], ["H", "2a", 0.2056, 0.5431, 0.3395], ["H", "2a", 0.2793, 0.7927, 0.757], ["H", "2a", 0.1897, 0.3328, 0.1725], ["H", "2a", 0.3717, 0.3426, 0.7578], ["H", "2a", 0.3105, 0.1316, 0.2473], ["H", "2a", 0.3984, 0.7941, 0.3575], ["H", "2a", 0.4895, 0.6537, 0.0562], ["N", "2a", 0.0426, 0.0761, 0.1214], ["Cl", "2a", 0.2017, 0.6748, 0.1321], ["F", "2a", 0.4593, 0.8889, 0.5786]], "relaxed_in": "r²SCAN+rVV10", "starting_structure": "a measured one from the Crystallography Open Database"}, "values": {"mean_charges_e": {"C": 0.07, "H": 0.11, "N": -1.06, "Cl": -0.75, "F": -0.69}, "charges_of_unlike_sites_e": {"C1": 0.04, "C2": 0.31, "C3": -0.01, "C4": -0.01, "C5": 0.02, "C6": -0.02, "C7": 0.37, "C8": -0.02, "C9": -0.4, "C10": 0.49, "C11": 0.0, "C12": 0.03, "H1": 0.04, "H2": 0.48, "H3": 0.0, "H4": 0.02, "H5": 0.47, "H6": 0.0, "H7": 0.03, "H8": 0.03, "H9": 0.07, "H10": 0.03, "H11": 0.11, "H12": 0.04, "H13": 0.07, "H14": 0.07, "H15": 0.22}, "mean_basin_volumes_Å3": {"C": 11.0, "H": 5.8, "N": 10.5, "Cl": 34.4, "F": 17.7}}, "ground_state": {"method": "r²SCAN+rVV10", "program": "dft", "energy_above_hull_meV_per_atom": 219, "magnetic_order": "none"}, "notes_on_the_results": {"notes": ["The basins leave out 3% of the cell, where the density is under 0.001 electrons per bohr³.", "The remaining notes are on the crystal's structure and ground state.", "The crystal's relaxation moved far from the starting structure.", "Its volume ends 8% smaller than in the measured structure from which it began. The calculation leaves out thermal and zero-point expansion."]}, "run_times": {"this_property": ["r²SCAN+rVV10 all-electron LAPW single point with Bader charges (60 atoms, 80 k-points): 11 min on 16 vCPUs (Intel Xeon)."]}}